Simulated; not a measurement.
{"subject": "Diffusion of one Cl adatom on graphene", "series": ["Adatoms on graphene, in which the adatom changes", "Cl adatoms on free-standing monolayers, in which the monolayer changes"], "substrate": "The cell has C₅₀ and one adatom, in 12.27 × 12.27 Å at 60°, and is 15.5 Å high. The sheet is free-standing, with no atom held, and its unstrained r²SCAN+rVV10 lattice constant is 2.455 Å. The clean slab was relaxed in each semilocal method, also from one random shake, which found nothing lower by over 0.02 eV.", "method": {"r²SCAN+rVV10": "Plane-wave PAW in our DFT code, with a cutoff of 450 eV (the middle of a smooth one), 4 × 4 k-points centred on Γ, Gaussian smearing of 0.05 eV extrapolated to zero, and a dipole correction. Spin is collinear, with a free moment. Each site and saddle is converged to 0.03 eV/Å on DFT's own forces, and each saddle's DFT curvature along its path is negative or nearly zero, unless a doubt says otherwise. Forces had an SCF tolerance of 1e-6 eV an atom, which is looser than the default. Each energy had the default, and the program's search for lower electronic states.", "rev-vdW-DF2": "Converged in the same way at its own lattice constant (+0.4%), with a cutoff of 420 eV. Its points began at r²SCAN+rVV10's, and it had no search of its own for other sites or paths.", "PBEsol": "Converged in the same way at its own lattice constant (+0.2%), with a cutoff of 420 eV. Its points began at r²SCAN+rVV10's, and it had no search of its own for other sites or paths.", "search": "The learned potential PET-MAD-S v1.6.0, corrected to this case's 17 r²SCAN+rVV10 points, proposed the structures. From 4 unlike places it found 2 sites and traced 1 path between sites. Exchange with the surface's atoms isn't covered. Every energy here is DFT's, but which sites a saddle joins, and the stability of each point in other directions, rest on that corrected potential.", "left_out": "The energies have no zero-point or thermal part, and no spin–orbit coupling. The cell is neutral, and the surface has no defects but those named."}, "known_errors": ["Against 87 measured barriers on flat faces, mostly of metals, r²SCAN+rVV10's median error is 26% (0.08 eV), more often too high than too low, which misses our mark of 20%. Between cases that share an adatom or a substrate and differ by over 0.1 eV, it has the right order in 169 of 186 pairs, with a mean error of 47% of the mean difference. The measurements have errors too, and those of different laboratories sometimes differ severalfold. Only 9 of them aren't on metals (Ge(001), Si(001), TiO2(110), graphene), and there the median error is 31% (0.09 eV), or 26% in PBEsol.", "Against 26 measured adsorption energies of metal atoms, nearly all on metals, r²SCAN+rVV10's median error is 26% (0.53 eV; always guessing the measured median gives 15%), and it binds too strongly in 21. That misses our mark of 10%.", "A harder search from other starts, begun on another potential, was made for 10 random cases of this sort. It changed 1 of 8 barriers by over 0.03 eV (+0.03 eV), and 1 more had a value in only one of the searches. Rearranged structures are only met by chance, and it met one over 0.1 eV below the usual search's lowest in none of those cases. In one its lowest site was 0.4 eV (15%) higher.", "In 5 random cases on sheets, a wider cell changed barriers by a mean of 0.01 eV (2% of their mean size) and at most 0.02 eV, and adsorption energies by a mean of 0.03 eV (1% of their mean size) and at most 0.08 eV. In 1 case the larger cell gave no barrier."], "meanings": "An adsorption energy is from the clean slab and the free atom, and is negative where the atom binds. A barrier for hopping is the highest saddle on the lowest route that was found from the adatom's lowest site to a copy of it, less that site's energy. A structure counts as rearranged, and not as a site, if an atom of the slab has left its place, or if the adatom lies over 2 Å below where it would touch the slab from above (by covalent radii).", "energies_eV": {"barrier for hopping, in the easiest direction": {"r²SCAN+rVV10": 0.012, "rev-vdW-DF2": 0.01, "PBEsol": 0.013}, "adsorption energy": {"r²SCAN+rVV10": -0.87, "rev-vdW-DF2": -1.01, "PBEsol": -0.904}}, "agreement_between_methods": ["The barrier for hopping spans 0.003 eV among these 3 methods, or 26% of their mean size.", "The adsorption energy spans 0.140 eV among these 3 methods, or 15% of their mean size.", "They agree on the sign of each energy that more than one of them gives."], "second_code": "r²SCAN+rVV10 single points in VASP, on our DFT code's structures in that functional, at 600 eV and with its own PAW datasets, put the barrier for hopping in the easiest direction at 0.012 eV. That is +0.000 eV (+3%) from our DFT code's, and VASP's largest force on a free atom is 0.03 eV/Å.", "rates_per_second": {"about": "At 25, 100, 250 and 400 °C, for crossing one copy of that saddle from the site that its barrier counts from, by transition-state theory with no tunnelling or recrossing. Every method takes r²SCAN+rVV10's prefactors, which treat the adatom alone, on a held slab, as a quantum harmonic oscillator. The prefactors haven't been checked against measurements, and an error of 0.1 eV in a barrier changes a rate 49-fold at 25 °C and 5.6-fold at 400 °C.", "hopping, in the easiest direction": {"prefactor": "7.9e11, 7.9e11, 7.9e11, 7.9e11 (from vibrations of 0.8, 0.8 and 3.1 THz at the site, and 0.8 and 3.0 THz across the saddle)", "note": "The barrier is under 3 kT from 25 °C in r²SCAN+rVV10, rev-vdW-DF2 and PBEsol. The motion is then no longer by separate hops, and the rate is only a scale.", "r²SCAN+rVV10": "5.0e11, 5.5e11, 6.1e11, 6.4e11", "rev-vdW-DF2": "5.4e11, 5.8e11, 6.3e11, 6.7e11", "PBEsol": "4.8e11, 5.3e11, 5.9e11, 6.3e11", "fastest_over_slowest": "1.1, 1.1, 1.1, 1.1"}}, "routes_in_r²SCAN+rVV10": {"barrier for hopping, in the easiest direction": "Routes of this height span the whole plane. On the corrected potential one of them has 4 moves, of 0.8, 0.7, 0.7 and 0.7 Å, and advances by (-1.2, 2.1) Å."}, "sites_and_saddles_in_r²SCAN+rVV10": {"lowest site": {"place": "the site above C", "nearest_neighbours_A": "1 C at 2.87, 1 C at 3.20, 2 C at 3.21", "height_over_the_clean_slab's_outermost_atom_A": 2.85, "most_displaced_atom_of_the_slab": "C, by 0.02 Å", "adatom's_Bader_charge_e": -0.51, "adatom's_Hirshfeld_moment_muB": 0.4, "cell's_moment_muB": 0.39, "change_in_the_work_function_eV": 1.74, "atoms_around_the_adatom_A": "Cl 0.00 0.00 0.00; C -0.02 0.00 -2.87; C 1.21 -0.71 -2.88; C -0.02 1.41 -2.88; C -1.24 -0.71 -2.88; C 2.44 -0.01 -2.87; C 1.21 2.12 -2.87; C 1.21 -2.13 -2.87; C -1.24 2.12 -2.87; C -1.24 -2.13 -2.87; C -2.47 -0.01 -2.87; C 2.44 1.41 -2.86; C -0.02 -2.84 -2.86; C -2.47 1.41 -2.86"}, "saddle of the hop": {"energy_over_the_lowest_site_eV": 0.012, "place": "0.2 Å from a bond's middle", "nearest_neighbours_A": "1 C at 3.00, 1 C at 3.03, 1 C at 3.37, 1 C at 3.43, 1 C at 3.53, 1 C at 3.58", "height_over_the_clean_slab's_outermost_atom_A": 2.89, "most_displaced_atom_of_the_slab": "C, by 0.03 Å", "adatom's_Bader_charge_e": -0.51, "adatom's_Hirshfeld_moment_muB": 0.4, "cell's_moment_muB": 0.4, "change_in_the_work_function_eV": 1.77, "adatom's_rough_share_of_the_motion_along_the_path": 0.98, "atoms_around_the_adatom_A": "Cl 0.00 0.00 0.00; C -0.23 -0.64 -2.92; C -0.23 0.78 -2.92; C 1.00 -1.35 -2.92; C 1.00 1.49 -2.92; C -1.46 -1.35 -2.91; C -1.46 1.48 -2.91; C 2.22 -0.64 -2.91; C 2.22 0.78 -2.91; C -2.68 -0.64 -2.90; C -2.68 0.78 -2.90; C 1.00 -2.77 -2.91"}}, "clean_surface": {"work_function_eV": {"r²SCAN+rVV10": 4.27, "rev-vdW-DF2": 4.4, "PBEsol": 4.31}}, "free_atom": {"moment_muB": {"r²SCAN+rVV10": 1.0, "rev-vdW-DF2": 1.0, "PBEsol": 1.0}}, "run_times": ["r²SCAN+rVV10 scan of a sheet's lattice constant in our DFT code (2 atoms): 6 s on 8 vCPUs (AMD EPYC).", "r²SCAN+rVV10 relaxation of a clean slab in our DFT code (50 atoms): 67 s on 16 vCPUs (AMD EPYC).", "search for sites and paths on the learned potential PET-MAD-S v1.6.0 (51 atoms): 70 s on 8 vCPUs (AMD EPYC).", "r²SCAN+rVV10 single points that steer the search in our DFT code, 4 runs (51 atoms): 65 to 93 s each on 16 vCPUs (AMD EPYC, Intel Xeon).", "search for sites and paths on the learned potential PET-MAD-S v1.6.0, corrected to the DFT points so far, 3 runs (51 atoms): 81 to 167 s each on 8 vCPUs (AMD EPYC, Intel Xeon).", "r²SCAN+rVV10 points that settle a minimum, and its search for lower states, in our DFT code, 2 runs (51 atoms): 130 to 269 s each on 16 vCPUs (AMD EPYC, AMD EPYC 9755).", "r²SCAN+rVV10 points that settle a saddle, and its search for lower states, in our DFT code (51 atoms): 266 s on 16 vCPUs (Intel Xeon).", "r²SCAN+rVV10 single point of a clean slab, with the search for lower states, in our DFT code (50 atoms): 53 s on 16 vCPUs (AMD EPYC).", "r²SCAN+rVV10 states of a free atom in our DFT code (1 atoms): 175 s on 8 vCPUs (AMD EPYC).", "r²SCAN+rVV10 single points for the adatom's vibrations in our DFT code, 2 runs (51 atoms): 140 to 176 s each on 16 vCPUs (AMD EPYC, Intel Xeon).", "rev-vdW-DF2 scan of a sheet's lattice constant in our DFT code (2 atoms): 8 s on 8 vCPUs (AMD EPYC).", "rev-vdW-DF2 relaxation of a clean slab in our DFT code, 2 runs (50 atoms): 6 to 47 s each on 16 vCPUs (AMD EPYC).", "rev-vdW-DF2 single point of a clean slab, with the search for lower states, in our DFT code (50 atoms): 43 s on 16 vCPUs (AMD EPYC).", "rev-vdW-DF2 states of a free atom in our DFT code (1 atoms): 169 s on 8 vCPUs (AMD EPYC 9755).", "rev-vdW-DF2 points that settle a minimum, and its search for lower states, in our DFT code, 2 runs (51 atoms): 83 to 140 s each on 16 vCPUs (AMD EPYC, Intel Xeon).", "rev-vdW-DF2 points that settle a saddle, and its search for lower states, in our DFT code (51 atoms): 156 s on 16 vCPUs (Intel Xeon).", "PBEsol scan of a sheet's lattice constant in our DFT code (2 atoms): 5 s on 8 vCPUs (AMD EPYC).", "PBEsol relaxation of a clean slab in our DFT code, 2 runs (50 atoms): 5 to 38 s each on 16 vCPUs (AMD EPYC).", "PBEsol single point of a clean slab, with the search for lower states, in our DFT code (50 atoms): 46 s on 16 vCPUs (AMD EPYC).", "PBEsol states of a free atom in our DFT code (1 atoms): 29 s on 8 vCPUs (AMD EPYC).", "PBEsol points that settle a minimum, and its search for lower states, in our DFT code, 2 runs (51 atoms): 111 to 155 s each on 16 vCPUs (AMD EPYC, Intel Xeon 6975P-C).", "PBEsol points that settle a saddle, and its search for lower states, in our DFT code (51 atoms): 334 s on 16 vCPUs (Intel Xeon)."]}